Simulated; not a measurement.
{"material": "amorphous SiO₂/largely crystalline HfO₂ with an oxide layer of Ho", "family": "dipole layers between amorphous silica and largely crystalline hafnia", "design": {"dopant": "Ho", "codopant": null, "share": 50}, "added_cations_1e14_per_cm2": {"Ho": 7.26}, "method": "Learned potentials made this structure. NEP89 quenched the two films, and PET-MAD relaxed them, and then, with every mass set to 25 u, melted the middle of the stack at 5000 K, held it at 3200 K for 4.5 ps, cooled it to 1400 K in 9 ps and then to 100 K, and relaxed it. r²SCAN in our DFT code at 500 eV (PAW, Γ point, dipole correction) then relaxed it for up to 12 steps, towards 0.12 eV/Å. Atoms tagged 0 stayed where the potentials put them, and those tagged 2 moved as one body. The undoped stacks' and crystalline oxides' values were calculated beforehand in our DFT code, with the same PAW files. A threshold shift is the vacuum step of a blank, which is the same stack with a layer of HfO₂, less this stack's. The learned potential is poor for open 4f shells, so it melted Y in place of Ho, and only the DFT relaxation tells the two apart. There Ho is trivalent, with its 4f electrons held in the core, so their levels are left out of the gap.", "check_against_measurements": "This method missed its check: for six elements, differences between mean shifts were 0.32 V off, where 0.25 was allowed and predicting no change gives 0.44. That supports a large change's direction, and not its size. The other quantities are unchecked. No measured shift was compared for Ho.", "limits": "There is no silicon channel, gate metal or fixed charge, and the layer was put at the interface by hand. The potentials have no explicit long-range electrostatics. PET-MAD's energies favour large dipoles more than r²SCAN's do, so it probably exaggerates differences between layers. The slab's free faces can set its gap. The melt's height is fixed by an assumed volume for each oxide, which the added thickness mostly repeats.", "note": "This is one small glass. Its step scatters from glass to glass by 0.6 to 1.2 V, depending on the layer, so only the mean of many is a prediction. A state's shares are as our DFT code divides it among the atoms, and another division would give other shares.", "caution": "Some of these results are doubtful; see the notes after them.", "zero_of_the_shifts": "The blank only adds HfO₂ to HfO₂, which should shift nothing, yet its vacuum step lies 0.26 ± 0.05 V from that of the stack with no layer, for an unknown cause. So the zero of these shifts is unsure by about that much, and those from the blank were mostly more negative than the measured ones.", "threshold_shift_of_all_cells_V": {"mean": -0.288, "standard_error": 0.065, "cells": 128, "mean_from_the_stack_with_no_layer": -0.023}, "r2SCAN": {"vacuum_step_hafnia_less_silica_eV": -0.922, "slab_gap_eV": 4.404, "highest_filled_state_shares": {"Si": 0.0, "O": 0.95, "Hf": 0.04, "Ho": 0.02}, "lowest_empty_state_shares": {"Si": 0.02, "O": 0.55, "Hf": 0.24, "Ho": 0.18}, "threshold_shift_V": -0.622, "largest_force_left_eV_per_angstrom": 0.438, "dopants": {"Ho": {"effective_coordination_number": 5.4, "oxygen_bond_angstrom": 2.267, "share_of_its_oxygens_on_Si": 0.38, "share_of_its_oxygens_on_Hf": 0.72}}, "Si_O_Si_bridges": 42, "oxygens_on_one_Si": 12, "O_O_bonds": 0}, "structure_from_the_learned_potentials": {"cell_angstrom": [10.5, 10.5, 29.0], "elements": "Si O Si Si Si O O O O Si O O Si O O O O O Si O O Si O O Si Si O Si O Si O O O O Si O O Si O Si O O O Si Si O Si Si Si O Si O O O Si O O O O O O O O Si O O O O O Si O O Hf O Hf O O O O O O Hf O O O Hf Hf O Hf O O Hf Hf Hf O O Hf O Hf O O Hf Hf Hf O Hf O O O Hf O O Hf Hf Hf O O O O O O Hf O O Hf O O O O O O O O O O Hf O O Hf Hf O O O O Ho Ho O Ho O O Ho O Ho Ho O O O Ho O O Ho O O O", "tags": "00001001110001000001110011011001110110111000011011000011100110111100100022121212221221212222211121112112212222112212212112211122222111111211111111111111111111111111", "positions_angstrom": [[8.664, 9.329, 6.16], [10.185, 8.838, 6.1], [7.684, 6.596, 6.014], [7.259, 2.282, 8.44], [7.509, 0.307, 13.144], [2.057, 10.131, 6.082], [5.978, 1.662, 7.646], [4.169, 5.669, 12.922], [6.117, 7.159, 11.985], [2.784, 2.372, 9.034], [9.453, 3.037, 5.167], [3.985, 9.291, 7.557], [4.941, 5.082, 6.187], [8.549, 1.21, 12.219], [10.035, 4.465, 7.416], [1.264, 8.725, 8.145], [8.048, 9.364, 7.681], [1.68, 3.224, 8.213], [7.469, 8.053, 8.48], [6.917, 9.605, 12.245], [3.236, 7.711, 9.438], [2.926, 1.863, 14.921], [6.226, 5.941, 5.67], [8.746, 0.332, 5.55], [5.256, 4.382, 9.14], [5.521, 5.619, 12.058], [8.416, 2.32, 7.324], [8.993, 1.764, 10.76], [4.129, 3.222, 9.278], [5.539, 1.998, 6.1], [4.389, 0.881, 5.83], [9.881, 5.945, 11.957], [7.684, 8.208, 10.082], [7.794, 1.496, 9.735], [3.386, 0.126, 6.871], [2.245, 1.919, 10.497], [0.547, 4.855, 9.882], [2.026, 5.938, 6.034], [9.315, 3.331, 11.139], [6.441, 8.513, 11.146], [6.745, 3.729, 8.956], [6.88, 1.986, 5.177], [7.811, 8.13, 5.412], [4.512, 8.522, 8.858], [0.859, 4.606, 8.33], [10.328, 1.009, 10.284], [1.282, 0.703, 11.005], [1.22, 8.806, 6.524], [10.42, 4.544, 11.339], [5.256, 5.265, 10.473], [9.922, 4.499, 5.787], [8.8, 5.603, 5.391], [1.813, 5.718, 7.635], [5.887, 7.891, 8.339], [0.369, 7.246, 12.21], [0.9, 3.939, 12.49], [10.305, 8.538, 12.958], [4.932, 5.23, 7.79], [3.539, 5.602, 5.568], [1.946, 9.844, 10.431], [4.042, 3.047, 14.534], [0.9, 5.006, 5.27], [5.171, 9.138, 10.288], [1.778, 8.421, 9.656], [0.882, 7.54, 10.654], [8.433, 10.408, 14.391], [4.967, 3.49, 5.876], [1.839, 7.519, 5.781], [1.058, 0.651, 12.601], [8.409, 1.913, 5.753], [7.998, 6.759, 7.628], [3.024, 1.074, 8.114], [6.204, 5.272, 22.307], [7.316, 3.522, 22.017], [4.63, 0.168, 19.731], [10.037, 0.019, 21.819], [3.434, 5.288, 19.939], [7.646, 1.773, 23.831], [8.562, 3.205, 14.49], [4.838, 1.769, 23.783], [10.036, 3.515, 21.815], [3.54, 0.019, 23.406], [5.924, 6.902, 18.115], [2.068, 0.018, 22.014], [7.317, 0.024, 22.018], [1.899, 8.841, 17.52], [0.952, 1.769, 22.296], [5.948, 5.269, 20.22], [0.954, 8.769, 22.299], [2.396, 8.77, 23.829], [2.395, 1.772, 23.822], [8.792, 3.519, 23.404], [0.954, 5.268, 22.297], [7.23, 1.801, 18.268], [8.69, 1.668, 19.736], [8.375, 7.471, 17.349], [6.205, 8.773, 22.305], [6.248, 8.806, 16.202], [9.94, 7.105, 19.645], [8.327, 10.422, 17.712], [4.788, 0.022, 21.823], [4.697, 6.831, 19.746], [4.554, 3.562, 16.555], [8.791, 0.021, 23.406], [7.648, 5.27, 23.833], [1.988, 1.71, 18.535], [10.09, 1.77, 23.776], [4.838, 5.27, 23.782], [2.066, 7.019, 22.015], [6.202, 1.772, 22.306], [6.315, 1.265, 13.697], [3.434, 1.822, 19.978], [3.54, 7.018, 23.407], [3.538, 3.519, 23.406], [9.854, 10.443, 19.623], [10.035, 7.018, 21.815], [4.838, 8.769, 23.779], [5.796, 0.128, 18.08], [2.395, 5.269, 23.828], [6.14, 2.104, 16.202], [6.002, 1.784, 20.084], [8.794, 7.019, 23.407], [7.648, 8.775, 23.833], [0.72, 1.684, 20.158], [4.597, 3.596, 19.794], [3.306, 3.496, 18.167], [4.787, 7.02, 21.822], [10.09, 5.267, 23.772], [4.787, 3.519, 21.824], [2.067, 3.521, 22.011], [10.09, 8.764, 23.775], [0.754, 3.371, 18.2], [0.638, 8.81, 20.19], [3.08, 10.185, 18.583], [8.482, 3.336, 17.893], [7.021, 8.771, 18.246], [0.669, 5.323, 20.142], [7.316, 7.023, 22.023], [6.679, 3.272, 14.339], [9.792, 3.533, 19.555], [8.573, 8.731, 19.695], [8.794, 5.404, 19.423], [5.863, 3.593, 18.211], [5.662, 8.777, 20.023], [10.264, 2.299, 13.582], [1.717, 9.188, 13.983], [3.241, 8.698, 15.895], [2.52, 4.878, 13.869], [0.666, 9.132, 15.844], [3.329, 1.637, 16.524], [7.464, 5.288, 17.704], [3.269, 5.253, 16.104], [4.645, 7.088, 16.27], [1.983, 5.338, 18.302], [3.357, 7.34, 18.213], [0.669, 0.1, 18.067], [1.635, 6.867, 13.222], [5.157, 0.144, 15.743], [6.466, 4.497, 12.766], [3.264, 0.428, 14.288], [9.034, 9.108, 15.935], [6.054, 4.813, 15.791], [1.515, 2.618, 14.806], [0.691, 7.213, 18.029]]}, "structure_after_r2SCAN": {"cell_angstrom": [10.5, 10.5, 29.0], "elements": "Si O Si Si Si O O O O Si O O Si O O O O O Si O O Si O O Si Si O Si O Si O O O O Si O O Si O Si O O O Si Si O Si Si Si O Si O O O Si O O O O O O O O Si O O O O O Si O O Hf O Hf O O O O O O Hf O O O Hf Hf O Hf O O Hf Hf Hf O O Hf O Hf O O Hf Hf Hf O Hf O O O Hf O O Hf Hf Hf O O O O O O Hf O O Hf O O O O O O O O O O Hf O O Hf Hf O O O O Ho Ho O Ho O O Ho O Ho Ho O O O Ho O O Ho O O O", "tags": "00001001110001000001110011011001110110111000011011000011100110111100100022121212221221212222211121112112212222112212212112211122222111111211111111111111111111111111", "positions_angstrom": [[8.664, 9.329, 6.16], [10.185, 8.838, 6.1], [7.684, 6.596, 6.014], [7.259, 2.282, 8.44], [7.685, 0.472, 12.823], [2.057, 10.131, 6.082], [5.978, 1.662, 7.646], [4.272, 5.886, 12.934], [6.132, 7.289, 11.904], [2.795, 2.379, 9.022], [9.453, 3.037, 5.167], [3.985, 9.291, 7.557], [4.941, 5.082, 6.187], [8.83, 1.226, 11.952], [10.035, 4.465, 7.416], [1.264, 8.725, 8.145], [8.048, 9.364, 7.681], [1.68, 3.224, 8.213], [7.469, 8.053, 8.48], [7.047, 9.667, 12.141], [3.24, 7.69, 9.452], [3.081, 1.74, 14.349], [6.226, 5.941, 5.67], [8.746, 0.332, 5.55], [5.236, 4.397, 9.139], [5.523, 5.771, 11.923], [8.416, 2.32, 7.324], [9.144, 1.728, 10.456], [4.127, 3.232, 9.286], [5.539, 1.998, 6.1], [4.389, 0.881, 5.83], [9.742, 5.796, 11.799], [7.733, 8.242, 10.054], [7.822, 1.357, 9.624], [3.386, 0.126, 6.871], [2.302, 1.888, 10.487], [0.685, 4.917, 9.887], [2.026, 5.938, 6.034], [9.317, 3.325, 10.594], [6.482, 8.61, 11.061], [6.717, 3.702, 9.019], [6.88, 1.986, 5.177], [7.811, 8.13, 5.412], [4.512, 8.522, 8.858], [0.859, 4.606, 8.33], [10.463, 0.929, 9.996], [1.327, 0.656, 10.884], [1.22, 8.806, 6.524], [10.368, 4.414, 11.206], [5.113, 5.406, 10.381], [9.922, 4.499, 5.787], [8.8, 5.603, 5.391], [1.813, 5.718, 7.635], [5.887, 7.891, 8.339], [0.17, 7.113, 12.054], [0.759, 3.716, 12.358], [9.959, 8.234, 12.966], [4.932, 5.23, 7.79], [3.539, 5.602, 5.568], [2.058, 9.777, 10.44], [3.996, 3.048, 13.864], [0.9, 5.006, 5.27], [5.188, 9.215, 10.239], [1.767, 8.389, 9.635], [0.68, 7.637, 10.559], [8.567, 10.688, 14.14], [4.967, 3.49, 5.876], [1.839, 7.519, 5.781], [0.98, 0.514, 12.444], [8.409, 1.913, 5.753], [7.998, 6.759, 7.628], [3.024, 1.074, 8.114], [6.214, 5.315, 21.516], [7.325, 3.565, 21.225], [4.64, 0.185, 18.952], [10.047, 0.062, 21.028], [3.442, 5.303, 19.179], [7.656, 1.816, 23.039], [8.746, 3.376, 14.044], [4.847, 1.812, 22.991], [10.046, 3.558, 21.024], [3.549, 0.062, 22.614], [5.847, 7.01, 17.307], [2.077, 0.061, 21.222], [7.327, 0.067, 21.226], [1.856, 8.826, 16.906], [0.962, 1.812, 21.505], [5.979, 5.338, 19.366], [0.964, 8.812, 21.507], [2.405, 8.813, 23.037], [2.404, 1.815, 23.031], [8.802, 3.562, 22.612], [0.964, 5.311, 21.506], [7.27, 1.811, 17.585], [8.72, 1.721, 19.038], [8.442, 7.416, 16.796], [6.214, 8.816, 21.514], [6.429, 8.79, 15.4], [9.891, 7.132, 18.819], [8.368, 10.454, 17.103], [4.798, 0.065, 21.031], [4.658, 6.896, 18.962], [4.564, 3.559, 15.887], [8.801, 0.064, 22.614], [7.658, 5.313, 23.042], [1.952, 1.749, 17.798], [10.099, 1.813, 22.984], [4.848, 5.314, 22.99], [2.076, 7.062, 21.224], [6.211, 1.815, 21.515], [6.472, 1.463, 13.137], [3.44, 1.832, 19.223], [3.55, 7.061, 22.616], [3.547, 3.562, 22.614], [9.819, 10.475, 18.832], [10.044, 7.061, 21.024], [4.848, 8.812, 22.987], [5.823, 0.13, 17.295], [2.405, 5.312, 23.036], [6.324, 2.163, 15.567], [6.016, 1.789, 19.329], [8.804, 7.062, 22.615], [7.658, 8.818, 23.041], [0.733, 1.764, 19.399], [4.524, 3.603, 19.046], [3.242, 3.489, 17.406], [4.796, 7.062, 21.031], [10.1, 5.31, 22.981], [4.796, 3.562, 21.032], [2.077, 3.564, 21.219], [10.1, 8.807, 22.983], [0.719, 3.408, 17.421], [0.671, 8.828, 19.31], [3.073, 10.164, 17.89], [8.428, 3.41, 17.229], [7.084, 8.81, 17.517], [0.682, 5.358, 19.355], [7.326, 7.066, 21.231], [6.883, 3.409, 13.905], [9.807, 3.583, 18.821], [8.559, 8.76, 19.027], [8.778, 5.419, 18.833], [5.811, 3.566, 17.523], [5.685, 8.816, 19.259], [10.27, 1.988, 13.689], [1.856, 9.117, 13.533], [3.178, 8.575, 15.216], [2.513, 4.831, 13.469], [0.649, 9.23, 15.234], [3.705, 1.541, 15.875], [7.297, 5.304, 17.305], [3.262, 5.239, 15.484], [4.695, 7.043, 15.414], [1.978, 5.368, 17.561], [3.278, 7.345, 17.53], [0.675, 0.195, 17.324], [1.555, 6.795, 12.886], [5.419, 0.201, 15.049], [6.565, 4.649, 12.394], [3.451, 0.337, 13.662], [9.078, 8.767, 15.015], [6.067, 4.874, 15.236], [1.631, 2.366, 14.599], [0.65, 7.167, 17.207]]}, "notes_on_the_results": {"known_limit": "Where our DFT code holds a lanthanide's 4f shell in the core, it uses pslibrary's PAW files with an added f projector. That projector was set by agreement with VASP, so a repeat in VASP isn't wholly independent. "}, "run_times": ["melt and quench of 2 cells with the learned potential PET-MAD, 64 runs (164 atoms): 2,412 to 5,199 s each on 4 vCPUs (AMD EPYC, Intel Xeon).", "r²SCAN relaxation in our DFT code, 128 runs (164 atoms): 117 to 1,041 s each on 16 vCPUs (AMD EPYC, Intel Xeon).", "HSE06 single point in our DFT code, 4 runs (164 atoms): 493 to 879 s each on 16 vCPUs (AMD EPYC, Intel Xeon)."]}